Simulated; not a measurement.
{"formula": "SrAs2O6", "space_group": "P-31m", "property": "point defect", "of": {"defect": "As vacancy"}, "method": {"name": "HSE06 supercell at one k-point, with the atoms held where r²SCAN left them after a search in PBEsol, and corrected for its size", "program": "VASP 6.6.1, with our DFT code for the band gap and the permittivities, and pydefect 0.10.1 for the correction", "known_error": "This sort of defect wasn't checked systematically, but donors' levels deeper than 0.1 eV were 0.3 eV from measured ones on average, and anion vacancies' 0.5 eV; it binds localised holes less deeply than our study in r²SCAN, by up to 2 eV in the widest gaps."}, "notes": ["Charges from +3 to −5 were calculated, in a supercell of 72 atoms whose images lie 9.7 Å apart. There, at one mean-value k-point, away from Γ, VASP relaxed 70 defect structures with PBEsol, and then, with r²SCAN, the best at each charge that the defect held. A relaxation stops, often at its first step in the second functional, once it is predicted to gain under 4 meV more in the first or 8 meV in the second, and that gain is counted. One that runs out of steps may have up to 50 meV left. The size correction (after Kumagai and Oba) uses a static permittivity of 6.9 to 11.0 by axis.", "Only the nearest neighbours are listed, so longer bonds may be left out.", "The remaining notes are on the crystal's structure and ground state.", "The gap in r²SCAN is typically 20 to 30% too narrow, by our tests."], "caution": "Some of these results are doubtful; see the notes after them.", "values": {"host_band_gap_eV": 5.59, "stable_charges": [2, 0, -1, -3, -4, -5], "transition_levels": [{"charges": "+2/0", "above_valence_band_eV": 1.46, "below_conduction_band_eV": 4.13}, {"charges": "0/-1", "above_valence_band_eV": 2.16, "below_conduction_band_eV": 3.43}, {"charges": "-1/-3", "above_valence_band_eV": 3.98, "below_conduction_band_eV": 1.61}, {"charges": "-3/-4", "above_valence_band_eV": 4.89, "below_conduction_band_eV": 0.71}, {"charges": "-4/-5", "above_valence_band_eV": 5.03, "below_conduction_band_eV": 0.56}]}, "structure": {"cell": {"a": 4.871, "c": 5.461}, "sites": [["Sr", "1a", 0, 0, 0], ["As", "2d", "1/3", "2/3", 0.5], ["O", "6k", 0.3829, 0, 0.31]], "relaxed_in": "r²SCAN", "starting_structure": "a calculated one from the Materials Project"}, "ground_state": {"method": "r²SCAN", "program": "our DFT code", "energy_above_hull_meV_per_atom": 0, "magnetic_order": "none"}, "notes_on_the_results": {"notes": ["VASP then ran HSE06 on nine of the defect's structures and on the perfect cell, with the atoms held. Those are the states that were stable in r²SCAN or might become so, and the hybrid hasn't tested any other charge. The valence-band top is the perfect cell's highest level, moved by r²SCAN's step from its k-point to the true top, and the gap of 5.6 eV is HSE06's by our DFT code.", "As the Fermi level rises through the gap, the defect's charge goes from +2 to 0, then −1, then −3, then −4, then −5. (+2/0) lies 1.46 eV above the valence-band top and 4.13 eV below the conduction-band bottom. It takes more than one electron at once (negative U), and there the charge +1 lies 0.11 eV higher. (0/−1) lies 2.16 eV above the valence-band top and 3.43 eV below the conduction-band bottom. (−1/−3) lies 3.98 eV above the valence-band top and 1.61 eV below the conduction-band bottom. It takes more than one electron at once (negative U), and there the charge −2 lies 0.32 eV higher. (−3/−4) lies 4.89 eV above the valence-band top and 0.71 eV below the conduction-band bottom. (−4/−5) lies 5.03 eV above the valence-band top and 0.56 eV below the conduction-band bottom.", "Counting from the valence-band top, the study from r²SCAN's energies, in the same gap, has (+2/+1) at 1.08 eV; (+1/0) at 1.40 eV; (0/−1) at 2.59 eV; (−1/−2) at 3.82 eV; (−2/−3) at 3.93 eV; (−3/−4) unsettled at 4.47 eV; (−4/−5) at 5.43 eV. That study's energy at a charge of −4 isn't plain r²SCAN's, whose self-interaction tends to spread a carrier. The trapped hole's energy is taken from its orbital, as calculated in the same structure without that carrier.", "At a charge of −5, its 6 nearest O (at first 1.84 Å away) move about 0.25 Å outwards. At a charge of −4, with one unpaired electron and 69% of the atoms' spin on one O, its 6 nearest O (at first 1.84 Å away) move about 0.25 Å outwards. At a charge of −3, its 6 nearest O (at first 1.84 Å away) move by up to 0.6 Å outwards and 0.3 Å inwards, and two O have formed a bond of 1.48 Å. At a charge of −1, one O atom nearby moves 1.5 Å, and then has 2 O at 1.45 to 1.48 Å. At a charge of 0, with one unpaired electron and 58% of the atoms' spin on one O, one O atom nearby moves 1.2 Å, and then has 1 O at 1.24 Å, while 2 other O atoms move 0.6 to 0.8 Å.", "At a charge of +1, HSE06 leaves a force of 1.5 eV/Å, net of any in the perfect cell, on an atom of a localised state that misses being stable by 0.11 eV, so that state might gain up to some tenths of an eV by relaxing. With self-interaction taken out, the study in r²SCAN traps a hole 5.43 eV from the valence-band top, at a charge of −4. Methods can differ by half an eV or more on such a carrier, even on one structure.", "At a charge of −3 or above, the vacancy's holes can bond the anions around it in many ways. So further starting structures brought those anions together, or moved one towards the empty site. The most promising new structures, if any, were also relaxed in r²SCAN, and count where it finds them clearly lower. A still lower one isn't ruled out. At a charge of −5 the correction for the cell's size is 6.9 eV. It takes the charge as a point, and hasn't been tested here at so high a charge, so what rests on that state is less sure than usual.", "The charge −4 is stable by only 0.07 eV, which is within this method's error, so it may not be stable at all. In the study in r²SCAN, the last electron at a charge of −5 is bound hardly more deeply, if at all, than one that traps itself in the perfect crystal, which gains 0.39 eV with its self-interaction avoided. So it may belong or pass to the host, and that charge may not be stable. HSE06 often makes so wide a gap too narrow, by a few tenths of an eV or, in the widest, by over 2 eV, so levels may lie further from one edge or both than is given, and one just inside the true gap may be missed.", "Another form of this crystal is 1 meV per atom lower, so this one may be unstable to a distortion that this supercell can't hold."]}, "run_times": {"this_property": ["Our DFT code, r²SCAN single point (9 atoms, 96 k-points): 3 s on 4 vCPUs (AMD EPYC 9R45).", "Our DFT code, HSE06 single point with band energies (9 atoms, 4×4×4 k-mesh, bands at 5 k-points): 32 s on 16 vCPUs (Intel Xeon).", "Our DFT code, r²SCAN single point with band energies (9 atoms, 6×6×6 k-mesh, bands at 4 k-points): 6 s on 4 vCPUs (Intel Xeon).", "Our DFT code, r²SCAN DFPT Γ-point phonons, permittivity and Born charges with their ground state (9 atoms, 96 k-points, further k-points of its own for the field's response): 12 s on 16 vCPUs (AMD EPYC).", "pydefect, finite-size charge corrections, 95 runs: 2 to 5 s each on 4 vCPUs, summing to 3.9 min.", "Its runs, timed or not, include those on the perfect crystal, and the semilocal search for the defect's structures."]}}